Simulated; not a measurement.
{"formula": "Zr2BiP", "space_group": "P6_3/mmc", "property": "plasma frequency and Fermi velocity", "method": {"name": "r²SCAN", "program": "The DFT code and BoltzTraP2 26.3.1", "known_error": "In our tests on 28 metals, its plasma frequencies missed the measured ones by 13% in the median and were mostly too high, most of all in the magnets Fe and FeSn, at 1.7 and 2.6 times the measured."}, "notes": ["BoltzTraP2 interpolated the bands from 1664 irreducible k-points. The sums over the Fermi surface are at 300 K, without spin–orbit coupling. The plasma frequency is Drude's, unscreened. All electrons are taken to have one mean free path λ, which isn't calculated. Correlations that make electrons heavier are left out."], "structure": {"cell": {"a": 3.869, "c": 13.579}, "sites": [["Zr", "4f", "1/3", "2/3", 0.5988], ["Bi", "2c", "1/3", "2/3", 0.25], ["P", "2a", 0, 0, 0]], "relaxed_in": "r²SCAN", "starting_structure": "a calculated one from the Alexandria database"}, "values": {"plasma_frequency_eV": 2.39, "rms_fermi_velocity_1e5_m_per_s": 4.3, "resistivity_times_mean_free_path_1e-16_ohm_m2": 41.7, "lowest_plasma_frequency_eV": 2.28, "highest_plasma_frequency_eV": 2.44, "resistivity_times_mean_free_path_along_best_axis_1e-16_ohm_m2": 39.3, "resistivity_times_mean_free_path_along_worst_axis_1e-16_ohm_m2": 47.4}, "ground_state": {"method": "r²SCAN", "program": "dft", "energy_above_hull_meV_per_atom": 0, "magnetic_order": "none"}, "notes_on_the_results": {"notes": ["The plasma frequency is 2.44 eV in the ab plane and 2.28 along c, with a root mean square of 2.39. On their own k-mesh, these sums have 0.26 states per eV and atom at the Fermi level.", "The resistivity times λ is 39.3 × 10⁻¹⁶ Ω m² in the ab plane and 47.4 along c, with a harmonic mean of 41.7."]}, "run_times": {"this_property": ["r²SCAN single point with band energies, 2 runs (8 atoms, 300 k-points): 12 s (bands at 57 k-points) and 13 s (bands at 99 k-points) on 4 vCPUs (AMD EPYC).", "r²SCAN single point with band energies, 7 runs (8 atoms, 300 k-points): from 8 s (bands at 244 k-points) to 36 s (bands at 1,664 k-points) on 16 vCPUs (AMD EPYC), summing to 2.1 min.", "BoltzTraP2, band interpolation and Boltzmann transport, 5 runs (8 atoms, 9 bands): from 4 s (57 irreducible k-points) to 26 s (1,664 irreducible k-points) on 4 vCPUs (Intel Xeon), summing to 46 s.", "Together these used 38 vCPU-minutes."]}}